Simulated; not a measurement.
{"formula": "Nd2Tc2O7", "space_group": "Fd-3m", "property": "lattice thermal conductivity", "of": {"temperature_K": 300}, "method": {"name": "the phonons' Boltzmann equation with three-phonon, four-phonon and isotope scattering but none by spins, and wave-like tunnelling between branches, on forces from r²SCAN", "program": "Our DFT code, phono3py 4.13 and FourPhonon 1.3, with our own scripts for the force constants", "known_error": "In our test of r²SCAN near 300 K on 44 crystals that are bonded in three dimensions, it lay typically 13% above single crystals' measured values and 50% above polycrystals', and one in ten was off by a factor of 2. None of those was a metal or a magnet, or held hydrogen."}, "notes": ["The crystal is taken as perfectly ordered, and any mixing of its elements on one kind of site, as in a solid solution, would usually lower the conductivity, and greatly if their masses differ widely.", "The conductivity is a mean over directions, for the perfect lattice as it is at 0 K, whether or not that survives to this temperature.", "The force constants were fitted to the forces in 18 randomly displaced supercells, with Born charges found by perturbation theory in our DFT code with PBEsol+U, on the crystal as relaxed in that, with a U of 3.5 eV on Tc.", "The strongest bonds set the cubic forces' share, which says little of a loosely held atom.", "The carriers' medians are weighted by the heat that each mode carries, and that of the free path needn't be the product of the other two. These medians follow whichever modes still carry the heat, so more scattering can raise them.", "Branches are counted from the lowest at each wavevector.", "The phonons' mesh has 343 wavevectors, and a listed mode's share of the heat is that of all its equivalent wavevectors together. The modes nearest Γ also stand for the longer waves that the mesh misses, so their shares, and those of the lowest frequencies, depend on the mesh.", "Tunnelling between branches is in the conductivity, and is left out of the shares of the heat and of the medians.", "The 4f levels of Nd, which scatter phonons and hold heat in a real crystal, are left out.", "The heat capacity and the diffusivity too are the vibrations' alone.", "Tc is taken as one isotope, and the defects that radioactive decay leaves in a real crystal, which lower its conductivity, are left out.", "Wavevectors q are in the reciprocal axes of the conventional cell.", "Our tests of these vibrations against measurement had no crystal with a partly filled 4f shell in the core.", "The remaining notes are on the crystal's structure and ground state.", "Nd is calculated as trivalent, with its 4f electrons held in the core, so their moment and levels are left out. Its PAW file is pslibrary's, regenerated with an added f projector that was set by agreement with VASP.", "r²SCAN can choose the wrong magnetic order, or give one to a crystal that really has none."], "caution": "The crystal's structure or ground state is in some doubt; see the notes after the results.", "values": {"conductivity_W_per_m_K": 4.6, "isotopically_pure_conductivity_W_per_m_K": 4.6, "conductivity_in_100_nm_grains_W_per_m_K": 2.7, "frequency_below_which_heat_is_carried_in_100_nm_grains_cm-1": {"50%": 74, "90%": 247}, "percent_of_heat_by_the_lowest_three_branches_in_100_nm_grains": 36, "lattice_thermal_diffusivity_mm2_per_s": 1.8, "isochoric_heat_capacity_MJ_per_m3_K": 2.51, "heat_carriers": {"median_free_path_nm": 66, "median_speed_km_per_s": 3.3, "median_lifetime_ps": 13, "percent_of_heat_capacity_that_carries_half_the_heat": 0.27}, "frequency_below_which_heat_is_carried_cm-1": {"50%": 54, "90%": 181}, "percent_of_heat_by_frequency_cm-1": {"0 to 50": 37, "50 to 100": 45, "100 to 150": 5, "150 to 200": 6, "200 to 250": 2, "250 to 300": 2, "over 300": 4}, "percent_of_heat_by_branch": {"1": 24, "2": 21, "3": 2, "4": 10, "5": 1, "6": 23, "7 to 66": 19}, "modes_that_carry_the_most_heat": [{"branch": 1, "at": "q = (1/7, 1/7, 1/7)", "equivalent_wavevectors": 8, "frequency_cm-1": 27, "speed_km_per_s": 3.3, "lifetime_ps": 73, "percent_of_heat": 11.9}, {"branch": 2, "at": "q = (1/7, 1/7, 1/7)", "equivalent_wavevectors": 8, "frequency_cm-1": 27, "speed_km_per_s": 3.3, "lifetime_ps": 73, "percent_of_heat": 11.9}, {"branch": 6, "at": "q = (2/7, 0, 0)", "equivalent_wavevectors": 6, "frequency_cm-1": 59, "speed_km_per_s": 6.2, "lifetime_ps": 28, "percent_of_heat": 11.1}, {"branch": 4, "at": "q = (1/7, 1/7, 1/7)", "equivalent_wavevectors": 8, "frequency_cm-1": 54, "speed_km_per_s": 6.6, "lifetime_ps": 13, "percent_of_heat": 8.7}, {"branch": 6, "at": "q = (2/7, 2/7, 0)", "equivalent_wavevectors": 12, "frequency_cm-1": 84, "speed_km_per_s": 5.8, "lifetime_ps": 10, "percent_of_heat": 6.0}, {"branch": 6, "at": "q = (3/7, 1/7, 1/7)", "equivalent_wavevectors": 24, "frequency_cm-1": 95, "speed_km_per_s": 5.1, "lifetime_ps": 7.1, "percent_of_heat": 5.8}, {"branch": 1, "at": "q = (2/7, 2/7, 0)", "equivalent_wavevectors": 12, "frequency_cm-1": 41, "speed_km_per_s": 2.8, "lifetime_ps": 41, "percent_of_heat": 5.6}, {"branch": 1, "at": "q = (3/7, 1/7, 1/7)", "equivalent_wavevectors": 24, "frequency_cm-1": 51, "speed_km_per_s": 2.9, "lifetime_ps": 12, "percent_of_heat": 3.1}], "heat_capacity_weighted_anharmonic_linewidth_percent_of_frequency": 3.2, "cubic_forces_at_classical_thermal_displacements_percent_of_harmonic": 14, "four_phonon_percent_of_heat_carrying_phonons_scattering": 12, "tunnelling_percent_of_conductivity": 11}, "structure": {"origin_choice": 2, "cell": {"a": 10.449}, "sites": [["Nd", "16c", 0, 0, 0], ["Tc", "16d", 0.5, 0.5, 0.5], ["O", "8a", 0.125, 0.125, 0.125], ["O", "48f", 0.42, 0.125, 0.125]], "relaxed_in": "r²SCAN", "starting_structure": "a calculated one from the Materials Project"}, "ground_state": {"method": "r²SCAN", "program": "our DFT code", "energy_above_hull_meV_per_atom": 0, "magnetic_order_without_4f_moments": "antiferromagnetic"}, "notes_on_the_results": {"notes": ["The forces are those of the antiferromagnetic state that was calculated, at 0 K. Its spins then have less symmetry than the crystal, so the fit averages the force constants over their domains, and misses the harmonic forces by 6.0%. Heat that the spins carry is left out, and so is their scattering of phonons. That scattering would lower the lattice's part, above all where the spins are disordered. In our test at 300 K, MnF₂, MnO and MnTe, and NiO and Fe₂O₃ with a U, came out at 0.7 to 1.4 times their measured conductivities, but Cr₂O₃ at 3.4 times.", "The conductivity would be 15% higher without four-phonon scattering, and unchanged in the relaxation-time approximation.", "Our own correction for the longest sound waves, which phono3py's mesh samples poorly, gives 20% of the conductivity.", "The grains' walls are taken to scatter every phonon. The conductivity in grains includes 0.49 W/(m K) of tunnelling, which was calculated again with the walls' scattering added to the modes' widths.", "Tunnelling isn't calculated again for the mean values without four-phonon scattering and with one isotope of each element, but is held at 0.49 W/(m K).", "By the fitted force constants, the lowest optical mode at Γ is 50 cm⁻¹, with 99% of its kinetic energy on Nd; and the lowest mode of the waves that double the cell, at L, is 54 cm⁻¹, moving the atoms mostly across the wavevector, with 100% of its kinetic energy on Nd. A mode can be low because its atoms are heavy, so these shares needn't show which atom is held most loosely.", "A separate calculation of its harmonic spectrum, by frozen waves, found no imaginary mode at its own wavevectors.", "The remaining notes are on the crystal's structure and ground state.", "In its magnetic order, a distortion shifts atoms by up to 0.03 Å, which is averaged out in the structure that is given.", "Without a U, the gap in r²SCAN of a compound with moments on an open d shell can be several times too narrow."]}, "run_times": {"this_property": ["Drawing of randomly displaced supercells: 2 s on 4 vCPUs (AMD EPYC).", "Our DFT code, r²SCAN single point, 22 runs (spin-polarised): from 52 s (132 atoms, 4 k-points) to 5.1 min (220 atoms, 2×2×2 k-mesh) on 16 vCPUs (AMD EPYC), summing to 54 min.", "Our DFT code, PBEsol+U single point (44 atoms, 3×3×3 k-mesh, spin-polarised): 51 s on 4 vCPUs (AMD EPYC).", "Our DFT code, PBEsol+U single point (44 atoms, 64 k-points, spin-polarised): 32 s on 16 vCPUs (AMD EPYC).", "Our DFT code, PBEsol+U relaxation (44 atoms, 3×3×3 k-mesh, spin-polarised, 8 steps): 2.0 min on 16 vCPUs (AMD EPYC).", "Our DFT code, PBEsol+U single point with band energies, 2 runs (44 atoms, 64 k-points, spin-polarised): 42 s (bands at 6 k-points) and 92 s (bands at 29 k-points) on 16 vCPUs (AMD EPYC).", "Our DFT code, PBEsol+U DFPT permittivity and Born charges with their ground state (44 atoms, 36 k-points, 144-point k-mesh for the field's response in a reduced basis, spin-polarised): 8.8 min on 32 vCPUs (AMD EPYC).", "phono3py and FourPhonon, phonon Boltzmann transport with three-phonon scattering and randomly sampled four-phonon processes, after a fit of force constants to given forces (22 atoms, 343 three-phonon q-points): 84 s on 16 vCPUs (AMD EPYC).", "Together these used 21 vCPU-hours."]}}